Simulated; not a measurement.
{"formula": "ZrTe3", "space_group": "P2_1/m", "property": "Seebeck coefficient against doping and temperature", "of": {"carriers": "electrons"}, "method": {"name": "Boltzmann equation at a constant relaxation time, on HSE06's bands with spin–orbit coupling, as our own script fitted them to its levels and r²SCAN's", "program": "The DFT code and BoltzTraP2 26.3.1", "known_error": "In our tests on five undoped semimetals at 300 K, it had the wrong sign in two, and missed the measured coefficients by 8 to 79 μV/K, while it gave another, Fe₂VAl, a false gap of about 1 eV. In later tests with the DFT code on ScAs and WSi₂, whose bands overlap by over 1 eV, it had the right signs, and missed their small coefficients by up to 7 μV/K. Our only test on a doped crystal whose bands overlap by over 0.1 eV in r²SCAN was Cu₃SbSe₄, which is really a semiconductor, and there it missed measured coefficients by up to 370 μV/K. Our checks add no k-points between the lines that a note describes, so a value can occasionally be off by several times what they show, above all where many bands cross near an edge, as in a supercell."}, "notes": ["Each mass is that of one parabolic band with as many electrons and the same conductivity or Seebeck coefficient. Those are of the electrons alone, and count the undoped crystal's own among them.", "While one sign of carrier conducts, the coefficient depends on how the relaxation time changes with energy, and not on its length. The second set of values has scattering in proportion to the density of states, which in doped crystals missed measurements by more, nearly always falling short, and sometimes had the wrong sign. Among undoped semimetals it had the measured sign in CoSi, NbP, NbAs, TaAs and ScAs, but on r²SCAN's bands not in Fe₂VAl.", "Doping only moves the Fermi level in the static crystal's bands, which is crude at 10²¹ per cm³. Phonon drag and polarons are left out, and whether the crystal can be so doped or so heated isn't calculated."], "caution": "Some of these results are doubtful; see the notes after them.", "values": {"net_doping_per_cm3": [1e+18, 1e+19, 1e+20, 1e+21], "seebeck_coefficient_microvolt_per_K": {"300 K": [-22, -22, -20, -10], "600 K": [-40, -39, -37, -20], "900 K": [-51, -51, -49, -30]}, "seebeck_coefficient_with_scattering_by_density_of_states_microvolt_per_K": {"300 K": [-32, -31, -28, -12], "600 K": [-51, -51, -48, -29], "900 K": [-66, -66, -64, -47]}, "seebeck_coefficient_by_axis_microvolt_per_K": {"best conducting": {"300 K": [-27, -27, -25, -12], "600 K": [-50, -50, -47, -25], "900 K": [-67, -66, -63, -38]}, "second": {"300 K": [6, 6, 6, 9], "600 K": [17, 17, 17, 21], "900 K": [30, 30, 30, 37]}, "third": {"300 K": [null, null, null, null], "600 K": [null, null, null, null], "900 K": [null, null, null, null]}}, "conductivity_over_relaxation_time_1e18_per_ohm_m_s": {"300 K": [230, 230, 240, 300], "600 K": [230, 230, 240, 300], "900 K": [230, 230, 230, 290]}, "conductivity_over_relaxation_time_by_axis_1e18_per_ohm_m_s": {"best conducting": {"300 K": [580, 580, 610, 810], "600 K": [570, 580, 600, 800], "900 K": [570, 570, 590, 780]}, "second": {"300 K": [100, 100, 100, 90], "600 K": [100, 100, 100, 88], "900 K": [100, 100, 100, 86]}, "third": {"300 K": [null, null, null, null], "600 K": [null, null, null, null], "900 K": [null, null, null, null]}}, "undoped_seebeck_coefficient_microvolt_per_K": {"300 K": -22, "600 K": -40, "900 K": -51}, "undoped_seebeck_coefficient_with_scattering_by_density_of_states_microvolt_per_K": {"300 K": -32, "600 K": -51, "900 K": -66}, "undoped_seebeck_coefficient_by_axis_microvolt_per_K": {"best conducting": {"300 K": -27, "600 K": -50, "900 K": -67}, "second": {"300 K": 6, "600 K": 17, "900 K": 30}, "third": {"300 K": null, "600 K": null, "900 K": null}}, "undoped_conductivity_over_relaxation_time_1e18_per_ohm_m_s": {"300 K": 230, "600 K": 230, "900 K": 230}, "undoped_conductivity_over_relaxation_time_by_axis_1e18_per_ohm_m_s": {"best conducting": {"300 K": 580, "600 K": 570, "900 K": 570}, "second": {"300 K": 100, "600 K": 100, "900 K": 100}, "third": {"300 K": null, "600 K": null, "900 K": null}}, "undoped_carriers_of_each_sign_per_cm3": {"300 K": 1.1e+21, "600 K": 1.1e+21, "900 K": 1.1e+21}, "fermi_level_above_the_conduction_band_bottom_eV": {"300 K": [0.27, 0.27, 0.28, 0.4], "600 K": [0.27, 0.27, 0.28, 0.4], "900 K": [0.27, 0.28, 0.29, 0.41]}, "conductivity_mass_in_electron_masses": {"300 K": [0.16, 0.16, 0.16, 0.18], "600 K": [0.17, 0.17, 0.17, 0.19], "900 K": [0.17, 0.17, 0.18, 0.19]}, "seebeck_mass_in_electron_masses": {"300 K": [1.0, 1.0, 0.96, 0.6], "600 K": [0.98, 0.97, 0.94, 0.65], "900 K": [0.91, 0.9, 0.88, 0.66]}, "highest_power_factor_over_relaxation_time_1e10_W_per_m_K2_s": {"300 K": 11, "600 K": 36, "900 K": 59}, "doping_at_that_power_factor_per_cm3": {"300 K": 1e+17, "600 K": 1e+17, "900 K": 1e+17}, "seebeck_coefficient_at_that_power_factor_microvolt_per_K": {"300 K": -22, "600 K": -40, "900 K": -51}, "overlap_of_these_bands_eV": 0.83}, "structure": {"cell": {"a": 5.902, "b": 3.944, "c": 10.241, "beta": 97.89}, "sites": [["Zr", "2e", 0.2104, 0.25, 0.3332], ["Te", "2e", 0.0706, 0.25, 0.83], ["Te", "2e", 0.5941, 0.25, 0.8366], ["Te", "2e", 0.7365, 0.25, 0.4466]], "relaxed_in": "r²SCAN+rVV10", "starting_structure": "a measured one from the Crystallography Open Database"}, "ground_state": {"method": "r²SCAN+rVV10", "program": "dft", "energy_above_hull_meV_per_atom": 0, "magnetic_order": "none"}, "notes_on_the_results": {"notes": ["The bands are r²SCAN's, corrected by a fit to HSE06's own levels at 38 k-points. Near the edges the fit misses a point that is left out of it by about 5 meV, on average.", "The bands have an overlap of 0.83 eV, against an overlap of 0.76 eV in r²SCAN with spin–orbit coupling. A narrow gap or an overlap can change much with the method, and these results with it. HSE06 was made self-consistent on a thin k-mesh, which can widen a narrow gap by about 0.05 eV.", "Within 0.3 eV of their bottom, the conduction bands have minima at a point near k = (0.47, 0.31, −0.22) (4 valleys). Here k is in the reciprocal axes of the conventional cell. Valleys with a barrier of under 15 meV between them count as one. Where two bands cross, the interpolation can make the crossing look like a valley.", "The sums count the calculated bands' states within 1.2 eV of the band edges, with BoltzTraP2's limit on the Fermi function's argument (fd._FD_XMAX) set to 60. For the second set, our script finds the mean squared velocity at each energy in bins of 0.005 meV, on up to eight randomly shifted k-meshes.", "BoltzTraP2 interpolated the bands from 1,230 k-points that symmetry leaves distinct, and misses further points in and around the overlap by about 12 meV. The crystal's lattice planes lie up to 10.1 Å apart, so each k-point near a band edge was put on a line of 12 across the zone, at right angles to those planes. As a check, the sums were repeated with lines of half as many, and with a Fourier series that is smoother from one line to the next, and on a coarser mesh of the interpolated bands, each time with other random shifts. That changes the given tables of Seebeck coefficients and conductivities by 2% or less, with a coefficient's size taken as at least 86 μV/K and at most 500. The values along an axis are null wherever it conducts under 2% as well as the best, since the fit's errors of a few meV can exceed the bands' own dispersion along it.", "If the real crystal has a gap, even HSE06 may leave it too narrow or closed, since the structure was relaxed without one, which can move the bonds that set it.", "The undoped crystal's own electrons and holes change the coefficient by 10 μV/K or more up to 10²¹ per cm³ at 300 K, up to 10²¹ at 600 K and up to 10²¹ at 900 K, and the second set's often at heavier doping and lower temperature too. Those values hang on the overlap, and on giving electrons and holes the same relaxation time.", "The undoped values hang on the overlap, and the coefficient above all on the assumption that electrons and holes have the same relaxation time.", "The values without an axis are for grains of all orientations side by side. In so low a symmetry the axes are the conductivity's principal ones, which are found anew at each doping and temperature. It can conduct under 5% as well along the third as it does at best, so the coefficient there is of little use, and a few carriers of the other sign can set it.", "The highest power factor is sought among the dopings of 10¹⁷ to 10²¹ per cm³ that give the coefficient the carriers' own sign, and leave the Fermi level within 0.5 eV of the overlap. At 300, 600 and 900 K it is still rising at one of those limits. At 300, 600 and 900 K its coefficient is under 100 μV/K in size, so the carriers' own conduction of heat would leave a poor thermoelectric."]}, "run_times": {"this_property": ["r²SCAN single point (8 atoms, 40 k-points): 9 s on 4 vCPUs (Intel Xeon 6975P-C).", "r²SCAN single point (8 atoms, 392 k-points): 9 s on 16 vCPUs (AMD EPYC).", "r²SCAN single point with band energies (8 atoms, 192 k-points, bands at 282 k-points): 12 s on 16 vCPUs (AMD EPYC).", "r²SCAN+SOC single point with band energies, 16 runs (8 atoms, 224 k-points): from 14 s (bands at 8 k-points) to 48 s (bands at 108 k-points) on 16 vCPUs, summing to 8.7 min.", "Gaussian-process model of a hybrid's correction to the bands, 3 runs: 2 s each on 4 vCPUs (Intel Xeon), summing to 6 s.", "HSE06+SOC single point with band energies, 2 runs (8 atoms, 18 k-points, light settings): 1.7 min (bands at 12 k-points) and 2.2 min (bands at 18 k-points) on 16 vCPUs (AMD EPYC).", "BoltzTraP2, band interpolation and Boltzmann transport, 4 runs (8 atoms, 10 bands): from 32 s to 83 s (both of those: 1,230 irreducible k-points) on 4 vCPUs (AMD EPYC), summing to 3.9 min.", "BoltzTraP2, band interpolation and search for valleys (8 atoms, 10 bands, 802 irreducible k-points): 30 s on 4 vCPUs (AMD EPYC).", "Together these used 3.8 vCPU-hours."]}}